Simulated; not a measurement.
{"formula": "Y4CrOS6", "space_group": "Pmn2_1", "property": "surface energy and band edges", "of": {"face": "(0 1 0)", "termination": "2 S, with Y at 0.49 Å and O at 1.03 Å beneath it as cut"}, "method": {"name": "r²SCAN on a slab", "program": "dft"}, "notes": ["The cut breaks 13.5 Y–S (2.80 to 3.03 Å) and 3.4 Y–O (2.27 Å) bonds per nm², for the two new faces together.", "The slab is bare and stoichiometric. A learned potential (PET-OMat) chose its cut and starting positions, from which r²SCAN relaxed it.", "The remaining notes are on the crystal's structure and ground state.", "r²SCAN can choose the wrong magnetic order, or give one to a crystal that really has none.", "r²SCAN puts the magnetic metals Cr, Fe and Co too low in energy beside many of their compounds, so this crystal's energy above the hull may be too high."], "caution": "Some of these results are doubtful; see the notes after them.", "values": {"surface_energy_J_per_m2": null, "ionisation_energy_eV": null, "electron_affinity_eV": null}, "structure": {"cell": {"a": 9.067, "b": 15.716, "c": 6.538}, "sites": [["Y", "2a", 0, 0.0496, 0], ["Y", "2a", 0, 0.45, 0.4601], ["Y", "2a", 0, 0.5836, 0.9908], ["Y", "2a", 0, 0.8996, 0.5306], ["Y", "4b", 0.1999, 0.6506, 0.4628], ["Y", "4b", 0.2072, 0.8545, 0.9946], ["Cr", "2a", 0, 0.252, 0.8199], ["Cr", "2a", 0, 0.2531, 0.3192], ["O", "2a", 0, 0.5823, 0.3333], ["O", "2a", 0, 0.9162, 0.8688], ["S", "2a", 0, 0.1256, 0.6175], ["S", "2a", 0, 0.3772, 0.0533], ["S", "2a", 0, 0.7171, 0.7374], ["S", "2a", 0, 0.7779, 0.2473], ["S", "4b", 0.1858, 0.1873, 0.0983], ["S", "4b", 0.187, 0.3113, 0.5658], ["S", "4b", 0.1942, 0.9818, 0.2902], ["S", "4b", 0.2008, 0.5176, 0.7358]], "relaxed_in": "r²SCAN", "starting_structure": "a guess, made by putting other elements into another crystal's structure, and relaxing or resizing it with learned potentials", "slab": {"atoms": 48, "thickness_A": 15.7, "surface_cell": {"a": 6.54, "b": 9.07, "gamma": 90.0}}}, "ground_state": {"method": "r²SCAN", "program": "dft", "energy_above_hull_meV_per_atom": 60, "magnetic_order": "ferrimagnetic"}, "notes_on_the_results": {"notes": ["The slab, or the cell that it's set against, may not have kept the crystal's state of spins and orbitals. More than 3.5 Å below the face, neighbouring atoms move 0.5 Å against each other as the slab relaxes, so it may no longer be a piece of this crystal. So its figures are unreliable, and none is given as a value.", "The remaining notes are on the crystal's structure and ground state.", "The crystal's relaxation began in space group P6_3mc with 24 atoms in the primitive cell, and didn't keep that symmetry.", "Its opposed Cr moments are equal, as in an antiferromagnet, and it counts as ferrimagnetic only because no symmetry relates their sites.", "Against the structure on which the magnetic orders were first compared, the lowest one's relaxation shifts atoms by up to 0.30 Å.", "Without a U, the gap in r²SCAN of a compound with moments on an open d shell can be several times too narrow."], "on_the_method": {"known_error": "None applies, since it gives no value."}}, "run_times": {"this_property": ["The learned potential PET-OMat, first guess at the structure, which DFT may not use (48 atoms): 12 s on 4 vCPUs (AMD EPYC).", "The learned potential PET-OMat, screening and relaxations of candidate slabs, 4 runs: from 2.4 min (at most 96 atoms, 1 face) to 8.0 min (at most 200 atoms, 5 faces) on 16 vCPUs, summing to 20 min.", "r²SCAN relaxation in a fixed cell, 9 runs (spin-polarised, cell with vacuum): from 83 s (48 atoms, 12 k-points, 7 steps) to 14 min (96 atoms, 18 k-points, 6 steps) on 16 vCPUs, summing to 51 min.", "r²SCAN relaxation in a fixed cell, 3 runs (144 atoms, spin-polarised, cell with vacuum): from 5.3 min (12 k-points, 6 steps) to 23 min (18 k-points, 9 steps) on 32 vCPUs, summing to 43 min.", "r²SCAN single point, 13 runs (spin-polarised): from 30 s (48 atoms, 6 k-points, cell with vacuum) to 6.8 min (96 atoms, 36 k-points, cell with vacuum) on 16 vCPUs, summing to 40 min.", "r²SCAN single point, 3 runs (144 atoms, spin-polarised, cell with vacuum): from 10 min (36 k-points) to 14 min (27 k-points) on 32 vCPUs, summing to 37 min.", "r²SCAN single point with band energies, 3 runs (spin-polarised): from 20 s (48 atoms, 8 k-points, bands at 1 k-point) to 5.0 min (96 atoms, 20 k-points, bands at 14 k-points, cell with vacuum) on 16 vCPUs, summing to 6.0 min.", "r²SCAN single point with band energies, 2 runs (144 atoms, 27 k-points, bands at 10 k-points, spin-polarised, cell with vacuum): 13 to 18 min each on 32 vCPUs (Intel Xeon).", "HSE06 single point with band energies (48 atoms, 8 k-points, bands at 2 k-points, spin-polarised): 2.4 min on 32 vCPUs (Intel Xeon).", "HSE06 single point (48 atoms, 6 k-points, spin-polarised, cell with vacuum): 2.8 min on 16 vCPUs (AMD EPYC).", "HSE06 single point, 3 runs (96 atoms, 8 k-points, spin-polarised, cell with vacuum): 34 to 44 min each on 32 vCPUs (Intel Xeon), summing to 1.9 h.", "Together these used 152 vCPU-hours.", "These runs were for 5 cuts of its faces together."]}}